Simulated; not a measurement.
{"formula": "NiRhAs", "space_group": "P4/nmm", "property": "shifts of the vibrations at Γ with pressure", "method": {"name": "harmonic modes at Γ, from force constants by perturbation theory in r²SCAN, in cells with 2% less and more volume, with the shape and atoms relaxed", "program": "The DFT code, with our own scripts for the modes and their slopes", "known_error": "In our only test on a metal, Sb, the slope was nearly twice the measured one, while in 14 insulators without moments, half of 62 measured slopes, all under 10 cm⁻¹ per GPa, were met within 0.4."}, "notes": ["A Grüneisen parameter is −d ln ν/d ln V, and a slope is that times the frequency over the bulk modulus, both at zero pressure and 0 K.", "In our tests, two codes' Grüneisen parameters differed by up to 0.15 for lines above 170 cm⁻¹, and mostly by up to 0.4 for those from 90 to 150, and none under 90 was compared. For a line near 90 cm⁻¹ that pressure softens fast, they were −5.9 and −4.4.", "In our tests on 20 non-magnetic metals in r²SCAN, 1.5 times the k-points along each axis changed the highest line's Grüneisen parameter by 3% or less in 18, and by 10 and 14% in the other two.", "The k-points can move a metal's low modes far: in our tests a denser mesh raised one by half in one metal, and made a large imaginary one real in another."], "caution": "Some of these results are doubtful; see the notes after them.", "values": {"highest_mode_slope_cm-1_per_GPa": 2.1, "highest_mode_gruneisen_parameter": 1.47, "least_gruneisen_parameter_of_modes_from_50_cm-1": 1.4, "modes": [{"frequency_cm-1": 101, "symmetry": "Eu", "allowed_in": "infrared", "gruneisen_parameter": 5.1, "slope_cm-1_per_GPa": 2.5, "kinetic_energy_and_motion": "Rh 56%, Ni 26%, As 18%; stretches Rh–As"}, {"frequency_cm-1": 126, "symmetry": "Eg", "allowed_in": "Raman", "gruneisen_parameter": 1.4, "slope_cm-1_per_GPa": 0.9, "kinetic_energy_and_motion": "Rh 72%, As 28%"}, {"frequency_cm-1": 155, "symmetry": "Eg", "allowed_in": "Raman", "gruneisen_parameter": 3.4, "slope_cm-1_per_GPa": 2.6, "kinetic_energy_and_motion": "As 61%, Rh 25%; stretches Rh–As"}, {"frequency_cm-1": 165, "symmetry": "B1g", "allowed_in": "Raman", "gruneisen_parameter": 2.4, "slope_cm-1_per_GPa": 1.9, "kinetic_energy_and_motion": "Ni 100%; stretches Ni–As"}, {"frequency_cm-1": 185, "symmetry": "A1g", "allowed_in": "Raman", "gruneisen_parameter": 2.01, "slope_cm-1_per_GPa": 1.8, "kinetic_energy_and_motion": "Rh 93%"}, {"frequency_cm-1": 208, "symmetry": "A2u", "allowed_in": "infrared", "gruneisen_parameter": 2.12, "slope_cm-1_per_GPa": 2.1, "kinetic_energy_and_motion": "Rh 49%, Ni 47%"}, {"frequency_cm-1": 212, "symmetry": "Eu", "allowed_in": "infrared", "gruneisen_parameter": 2.04, "slope_cm-1_per_GPa": 2.1, "kinetic_energy_and_motion": "As 50%, Ni 49%; stretches Ni–As"}, {"frequency_cm-1": 287, "symmetry": "Eg", "allowed_in": "Raman", "gruneisen_parameter": 2.25, "slope_cm-1_per_GPa": 3.1, "kinetic_energy_and_motion": "Ni 86%; stretches Ni–As"}, {"frequency_cm-1": 289, "symmetry": "A2u", "allowed_in": "infrared", "gruneisen_parameter": 1.73, "slope_cm-1_per_GPa": 2.4, "kinetic_energy_and_motion": "As 64%, Ni 29%; stretches Ni–As"}, {"frequency_cm-1": 294, "symmetry": "A1g", "allowed_in": "Raman", "gruneisen_parameter": 1.47, "slope_cm-1_per_GPa": 2.1, "kinetic_energy_and_motion": "As 93%; stretches Rh–As and Ni–As"}], "bulk_modulus_GPa": 205, "percent_change_of_axes_for_1_percent_of_volume": {"a": 0.4, "c": 0.2}}, "structure": {"origin_choice": 2, "cell": {"a": 3.586, "c": 6.105}, "sites": [["Ni", "2a", 0.75, 0.25, 0], ["Rh", "2c", 0.25, 0.25, 0.3618], ["As", "2c", 0.25, 0.25, 0.7493]], "relaxed_in": "r²SCAN", "starting_structure": "a measured one from the Crystallography Open Database"}, "ground_state": {"method": "r²SCAN", "program": "dft", "energy_above_hull_meV_per_atom": 0, "magnetic_order": "none"}, "notes_on_the_results": {"notes": ["If it's really a metal, free electrons largely hide the infrared lines.", "A separate calculation of its harmonic spectrum, by frozen waves, found no imaginary mode at its own wavevectors."]}, "run_times": {"this_property": ["r²SCAN relaxation in a fixed cell, 5 runs (6 atoms, 1,152 k-points): from 5 s (1 step) to 10 s (2 steps) on 16 vCPUs (AMD EPYC), summing to 40 s.", "r²SCAN DFPT Γ-point phonons with their ground state, 3 runs (6 atoms, 1,152 k-points): 2.8 to 3.7 min each on 16 vCPUs (AMD EPYC), summing to 10 min.", "Together these used 2.9 vCPU-hours."]}}